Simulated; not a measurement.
{"formula": "LiBa3Ir2O9", "space_group": "P6_3/mmc", "property": "altermagnetism and spin splitting", "method": {"name": "r²SCAN", "program": "dft", "known_error": "Its classing of a given order agreed with a second analysis for all 137 antiferromagnets in our tests, so it is as sure as the calculated order and structure."}, "notes": ["These values belong to the calculated collinear order, which may well not be the real one, and another order would have others.", "The values leave out spin–orbit coupling.", "The remaining notes are on the crystal's structure and ground state.", "With spin–orbit coupling a gap in r²SCAN is usually too narrow, so it needn't be nearer the real one than the gap without.", "The magnetic orders were compared without spin–orbit coupling, which is strong on Ir, and can change which is lowest.", "r²SCAN can choose the wrong magnetic order, or give one to a crystal that really has none."], "caution": "The crystal's structure or ground state is in some doubt; see the notes after the results.", "structure": {"cell": {"a": 5.795, "c": 14.269}, "sites": [["Li", "2a", 0, 0, 0], ["Ba", "2b", 0, 0, 0.25], ["Ba", "4f", "1/3", "2/3", 0.086], ["Ir", "4f", "1/3", "2/3", 0.6533], ["O", "6h", 0.5168, 0.0336, 0.25], ["O", "12k", 0.1735, 0.347, 0.5837]], "relaxed_in": "r²SCAN", "starting_structure": "a measured one from the Crystallography Open Database"}, "values": {"is_altermagnet": false, "largest_spin_moment_within_a_sphere_μB": 0.79, "best_other_order_less_best_altermagnet_meV_per_magnetic_atom": -5.3}, "ground_state": {"method": "r²SCAN", "program": "dft", "energy_above_hull_meV_per_atom": 0, "magnetic_order": "antiferromagnetic", "kind_of_order_is_decided_in_this_method": false}, "notes_on_the_results": {"notes": ["In the calculated order, spins are opposed in all of the Ir–Ir pairs at 2.76 Å. The real crystal's pattern can be another.", "It isn't an altermagnet, since a translation takes one spin's atoms to the other's, which makes the two spins' bands the same at every k-point. Of the orders that were searched, the best altermagnet lies 5.3 meV per Ir higher. That compares the best order of each sort on the structure and k-points of the search's rougher runs, and so leaves out what each gains by relaxing.", "The remaining notes are on the crystal's structure and ground state.", "The magnetic order is undecided, since the states that were compared may fill their orbitals differently.", "In its magnetic order, a distortion strains the crystal by up to 0.5% and shifts atoms by up to 0.07 Å, which is averaged out in the structure that is given.", "Without a U, the gap in r²SCAN of a compound with moments on an open d shell can be several times too narrow."]}}